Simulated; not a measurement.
{"property": "formation energy and charge levels of a defect in a 2D semiconductor or insulator", "host": "monolayer MoSi₂N₄ (MoSi₂N₄ type (α₁))", "formula": "MoSi2N4", "defect": "O on an inner site of N", "symbol": "O_N(inner)", "series": ["Atoms on an inner site of N, in monolayer MoSi₂N₄, with what is put in changing", "Monolayers with O on the site of an anion, with the host changing"], "method": "Plane-wave PAW DFT in our DFT code, on a free-standing monolayer that repeats only in its plane, with no symmetry and no vibrations. r²SCAN+rVV10 made 63 rough relaxations in a cell of 112 sites at one k-point, from different sites, remade bonds, random moves and net spins, and from the lowest neutral shapes among 120 relaxations in the learned potential PET-MAD and in another. r²SCAN+rVV10 relaxed the lowest few at each charge in the main cell of 252 sites at Γ, and HSE06, which has no dispersion here, relaxed the lowest few of those, and each charge's shape at the next. r²SCAN+rVV10 also tried HSE06's lowest. rev-vdW-DF2 relaxed only r²SCAN+rVV10's lowest, or failing that HSE06's. Each of these three functionals has its own lattice, which is held. Forces were brought under 0.025 eV/Å. The charges from −2 to +2 were tried. The screened hybrid is a single point on HSE06's structure. It is r²SCAN with a share of exact exchange that follows the sheet's calculated screening, from 10% at short range to 100% at long range. Spin–orbit coupling is only in the values that name it, which are single points with any moment along the normal. Each listed charge's lowest state in the main cell was tested by our DFT code's search for lower electronic states. A charged cell is corrected to a lone defect by our own form of the dielectric-slab correction (after Komsa and others, Phys. Rev. X 4, 031044), with r²SCAN+rVV10's static polarisabilities and the far atoms' potentials.", "lab_check_and_known_error": "This kind missed its lab check for levels, sites and ionisation energies, and passed it for the type of doping. The levels were measured by tunnelling in Mo and W dichalcogenides on substrates, while these sheets are free, and are themselves uncertain by 0.1 to 0.35 eV. With spin–orbit shifts added, HSE06's one-electron levels missed 21 measured depths by 0.30 eV on average (14% of the gap, against a mark of 10%), mostly by being shallower, and ordered 87% of clearly different pairs rightly. Its charge transition levels missed 12 by 0.29 eV (15%), the screened hybrid's by 0.27 (14%), and both ordered only 55% rightly. HSE06 had the measured type of doping in 24 of 26 cases, and the site, shape or spin in 10 of 14, some of them measured on thicker crystals, and two hosts' ionisation energies missed by 3% on average. Before doubtful measurements were set aside those were 25 of 29, 10 of 15 and, for three hosts, 6%. No formation energy was checked against a measurement. In r²SCAN+rVV10, and mostly in Mo and W dichalcogenides, a cell about twice as large moved formation energies and levels by 0.02 eV on average (under 1% of the mean energy or gap), though a shallow carrier's can move by 0.2. In that functional VASP repeated 49 formation energies to 0.02 eV on average (0.7% of their mean size), and 99 levels to under 0.01 eV (0.3% of the gap). In 59 cases from across this kind, a search with three times the starts found an HSE06 state that was over 0.1 eV lower (4% of a typical gap) at 10 of 195 charges, by up to 0.85 eV, though at none in a Mo or W dichalcogenide.", "definitions": "A defect counts as named while its guests stay near their sites and no other atom leaves its own by most of a bond. Other defects of the same atoms, such as swaps, weren't searched in full. Charge transition levels are thermodynamic, between the lowest shapes and spins found at each charge, and include the weakly screened energy of charging a sheet in vacuum. Of the band gaps, only the screened hybrid's and G₀W₀'s have that energy too, so a level just beyond another method's edge (a negative depth) can be inside a free sheet's gap. The screened hybrid's depths can be a few tenths of an eV too large, as its gap is mostly wider than G₀W₀'s and lacks spin–orbit coupling. A substrate or a dielectric would narrow the gap, and make donors and acceptors shallower. A carrier spreads over the cell if its mean weight on the outer half of the atoms is over 60% of that on all. A charge that is only such a carrier isn't counted, and a method that doesn't hold a charge has no value for its levels. A defect that is positive at mid-gap acts as a donor, and one that is negative as an acceptor, while a neutral one may still be a deep trap. There two charges are given where a level lies within 0.1 eV, and a neutral defect's spread carrier counts as given up. The screening length is 2π times the in-plane polarisability. One-electron levels are Kohn–Sham eigenvalues above that method's valence band, aligned by the far atoms with no charge correction. They're among the ten bands on either side of the last filled one, less those that spread over the cell. Without spin or spin–orbit coupling each holds two electrons. HSE06's solid reservoirs have r²SCAN+rVV10's cells, which are scaled to its own minimum unless they hold layers, chains or molecules. In a limit that is rich in one of the host's elements, the monolayer sets the other's, and no further compound is considered. A method in which the monolayer is unstable against its elements has no such limits. Heights count from the bent sheet, and nearest atoms are in Å from the defect's middle, with z along the normal. Moments are Hirshfeld's. A small v is a vacancy.", "notes": ["At the charge +2, r²SCAN+rVV10 didn't hold a further hole at the defect.", "At the charge -2, r²SCAN+rVV10 didn't hold a further electron at the defect."], "host_values": {"lattice_constants_Å": {"HSE06": [2.883], "r²SCAN+rVV10": [2.89], "rev-vdW-DF2": [2.903]}, "bonds_in_HSE06_Å": {"Si–N": [1.73, 1.74], "Mo–N": [2.07]}, "band_gap_eV": {"HSE06": 2.28, "screened hybrid": 2.85, "r²SCAN+rVV10": 1.9, "rev-vdW-DF2": 1.77, "r²SCAN+rVV10 with spin–orbit coupling": 1.9, "G₀W₀ from r²SCAN, on HSE06's structure": 2.65}, "valence_band_from_the_vacuum_eV": {"HSE06": -5.79, "screened hybrid": -6.03, "r²SCAN+rVV10": -5.47, "rev-vdW-DF2": -5.58, "r²SCAN+rVV10 with spin–orbit coupling": -5.47}, "static_screening_length_in_r²SCAN+rVV10_Å": 49.4, "formation_energy_eV_per_formula_unit": {"HSE06": -7.01, "r²SCAN+rVV10": -7.9, "rev-vdW-DF2": -7.17}}, "formation_energy_when_neutral_eV": {"caution": "Some of these results are doubtful; see the notes after them.", "from O₂ gas and N₂ gas": {"HSE06": -0.49, "r²SCAN+rVV10": -0.59, "rev-vdW-DF2": -0.57}, "notes_on_the_results": {"caution": ["A carrier spreads over the cell, so this value depends on the cell's size. In r²SCAN+rVV10 it moves by +0.21 eV from Γ to the zone's boundary."]}}, "charge_with_the_Fermi_level_at_mid_gap": {"HSE06": "+1", "screened hybrid": "+1", "r²SCAN+rVV10": "+1", "rev-vdW-DF2": "+1"}, "charges_stable_within_the_gap": {"HSE06": [1, 0], "screened hybrid": [1, 0]}, "charge_transition_levels": [{"transition": "(+1/0)", "caution": "Some of these results are doubtful; see the notes after them.", "from_the_vacuum_eV": {"HSE06": -4.01, "screened hybrid": -3.94, "r²SCAN+rVV10": -3.99, "rev-vdW-DF2": -4.21, "r²SCAN+rVV10 with spin–orbit coupling": -3.99}, "above_the_valence_band_eV": {"HSE06": 1.78, "screened hybrid": 2.08, "r²SCAN+rVV10": 1.48, "rev-vdW-DF2": 1.37, "r²SCAN+rVV10 with spin–orbit coupling": 1.48}, "below_the_conduction_band_eV": {"HSE06": 0.5, "screened hybrid": 0.77, "r²SCAN+rVV10": 0.42, "rev-vdW-DF2": 0.4, "r²SCAN+rVV10 with spin–orbit coupling": 0.42}, "notes_on_the_results": {"caution": ["A carrier spreads over the cell, so this is a shallow, band-like level whose depth is mostly set by the cell's size, above all in the screened hybrid. In r²SCAN+rVV10 it moves by +0.21 eV from Γ to the zone's boundary."]}}, {"transition": "(0/-1)", "caution": "Some of these results are doubtful; see the notes after them.", "from_the_vacuum_eV": {"HSE06": -3.1, "screened hybrid": -3.1, "r²SCAN+rVV10": -3.17, "rev-vdW-DF2": -3.71, "r²SCAN+rVV10 with spin–orbit coupling": -3.17}, "above_the_valence_band_eV": {"HSE06": 2.69, "screened hybrid": 2.92, "r²SCAN+rVV10": 2.31, "rev-vdW-DF2": 1.87, "r²SCAN+rVV10 with spin–orbit coupling": 2.31}, "below_the_conduction_band_eV": {"HSE06": -0.41, "screened hybrid": -0.08, "r²SCAN+rVV10": -0.4, "rev-vdW-DF2": -0.11, "r²SCAN+rVV10 with spin–orbit coupling": -0.4}, "notes_on_the_results": {"caution": ["A carrier spreads over the cell at one of the two charges, so this value depends on the cell's size. In r²SCAN+rVV10 it moves by -0.22 eV from Γ to the zone's boundary. At the charge -1 the carrier is lower when spread over the cell in HSE06 and r²SCAN+rVV10, where a higher state that holds it is counted."]}}], "agreement_of_the_methods": "HSE06, r²SCAN+rVV10 and rev-vdW-DF2 agree on the sign of the formation energy from the elements, and span 0.10 eV, or 17% of the largest. HSE06, screened hybrid, r²SCAN+rVV10 and rev-vdW-DF2 agree on its charge at mid-gap. From the vacuum, the 4 functionals' (+1/0) levels span 0.27 eV, or 12% of HSE06's gap. From the vacuum, the 4 functionals' (0/-1) levels span 0.61 eV, or 27% of HSE06's gap.", "states": [{"charge": 1, "method": "HSE06", "net_spin_μB": 0, "structure": "One O lies 0.07 Å outwards from a site of N, with 1 Si at 1.73 Å and 3 Mo at 2.13 Å. From it, that site's other neighbours are 1 N at 2.51 Å.", "Bader_charges_e": ["O -1.41"], "one_electron_levels_in_the_gap_eV": {"HSE06": [], "r²SCAN+rVV10 with spin–orbit coupling": []}, "charge_correction_eV": 1.11, "nearest_atoms": ["O 0.00 0.00 1.31", "Si 0.00 0.00 3.04", "Mo 0.00 -1.68 0.00", "Mo -1.46 0.84 0.00", "Mo 1.46 0.84 0.00", "N 0.00 0.00 -1.21", "N 1.44 -0.83 3.45", "N 0.00 1.66 3.45", "N -1.44 -0.83 3.45", "N -1.44 2.49 1.23", "N 1.44 -2.50 1.23", "N 2.88 0.00 1.23", "N 1.44 2.49 1.23", "N -2.88 0.00 1.23", "N -1.44 -2.50 1.23"]}, {"charge": 0, "method": "HSE06", "net_spin_μB": 1, "structure": "One O lies 0.07 Å outwards from a site of N, with 1 Si at 1.72 Å and 3 Mo at 2.13 Å. From it, that site's other neighbours are 1 N at 2.51 Å.", "largest_moments_μB": ["Mo 0.17", "Mo 0.07", "Mo 0.07", "Mo 0.07", "Mo 0.07", "Mo 0.06", "Mo 0.06"], "Bader_charges_e": ["O -1.42"], "electrons_spread_over_the_cell": 1, "one_electron_levels_in_the_gap_eV": {"HSE06": [], "r²SCAN+rVV10 with spin–orbit coupling": []}, "nearest_atoms": ["O 0.00 0.00 1.30", "Si 0.01 0.00 3.03", "Mo 0.01 -1.69 0.00", "Mo 1.47 0.85 0.00", "Mo -1.46 0.85 0.00", "N 0.00 0.00 -1.20", "N -1.43 -0.83 3.45", "N 1.45 -0.83 3.44", "N 0.01 1.67 3.44", "N -2.88 0.01 1.23", "N -1.43 -2.50 1.23", "N -1.44 2.50 1.23", "N 1.45 -2.49 1.23", "N 2.89 0.01 1.22", "N 1.45 2.50 1.22"], "next_states_found": [{"higher_by_eV": {"HSE06": 0.56}, "net_spin_μB": 1, "structure": "One Si lies 1.10 Å outwards from a site of Si, with 3 N at 1.76 Å. One O lies 0.08 Å inwards from a site of N, with 3 Mo at 2.03 Å. From it, that site's other neighbours are 1 N at 2.42 Å. Those two sites are 1.74 Å apart, one above the other."}]}, {"charge": -1, "method": "HSE06", "net_spin_μB": 0, "structure": "One Si lies 1.49 Å outwards from a site of Si, with 3 N at 1.91 Å. One O lies 0.09 Å inwards from a site of N, with 3 Mo at 2.02 Å. From it, that site's other neighbours are 1 N at 2.41 Å. Those two sites are 1.74 Å apart, one above the other.", "Bader_charges_e": ["Si +1.66", "O -1.08"], "one_electron_levels_in_the_gap_eV": {"HSE06": ["0.82: filled, 66% on Si, 30% on N"], "r²SCAN+rVV10 with spin–orbit coupling": ["0.89 (×2): filled"]}, "charge_correction_eV": 1.22, "nearest_atoms": ["Si 0.00 0.00 4.46", "O 0.00 0.00 1.15", "N 1.46 -0.84 3.56", "N 0.00 1.68 3.56", "N -1.46 -0.84 3.56", "Mo 0.00 -1.65 -0.01", "Mo -1.43 0.83 -0.01", "Mo 1.43 0.83 -0.01", "N 0.00 0.00 -1.26", "Si -1.40 2.45 2.99", "Si 1.42 -2.44 2.99", "Si 2.83 -0.01 2.99", "Si 1.40 2.45 2.99", "Si -2.83 -0.01 2.99", "Si -1.42 -2.44 2.99", "N -1.43 2.48 1.24", "N 1.43 -2.48 1.24", "N 2.86 0.00 1.24", "N 1.43 2.48 1.24", "N -2.86 0.00 1.24", "N -1.43 -2.48 1.24"]}], "lowest_neutral_shapes_of_the_search": [{"method": "r²SCAN+rVV10, roughly, in the small cell", "above_the_lowest_eV": 0.0, "net_spin_μB": 1, "structure": "One O lies 0.09 Å outwards from a site of N, with 1 Si at 1.70 Å and 3 Mo at 2.15 (×2) and 2.21 Å. From it, that site's other neighbours are 1 N at 2.55 Å."}, {"method": "r²SCAN+rVV10, roughly, in the small cell", "above_the_lowest_eV": 0.37, "net_spin_μB": 1, "structure": "One Si lies 1.09 Å outwards from a site of Si, with 3 N at 1.76 Å. One O lies 0.07 Å inwards from a site of N, with 3 Mo at 2.04 Å. From it, that site's other neighbours are 1 N at 2.44 Å. Those two sites are 1.74 Å apart, one above the other."}], "run_times": ["r²SCAN+rVV10 single point in our DFT code (112 atoms): 21 s on 4 vCPUs (AMD EPYC).", "r²SCAN+rVV10 rough relaxations of the search, up to eight in turn, in our DFT code, 18 runs (112 atoms): 79 to 5,420 s each on 4 vCPUs (AMD EPYC, Intel Xeon).", "relaxations with a learned potential, and not DFT (112 atoms): 10 s on one shared H100.", "relaxations with the learned potential PET-MAD, and not DFT (112 atoms): 144 s on 16 vCPUs (Intel Xeon).", "r²SCAN+rVV10 single point in our DFT code, 5 runs (252 atoms): 46 to 230 s each on 16 vCPUs (AMD EPYC, Intel Xeon).", "r²SCAN+rVV10 relaxation in our DFT code, 10 runs (252 atoms): 64 to 713 s each on 16 vCPUs (AMD EPYC, Intel Xeon).", "HSE06 single point in our DFT code (252 atoms): 15 s on one H200.", "HSE06 relaxation in our DFT code, 6 runs (252 atoms): 16 to 33 s each on one H200.", "HSE06 search for a lower electronic state in our DFT code, 3 runs (252 atoms): 59 to 111 s each on one H200.", "r²SCAN+rVV10 search for a lower electronic state in our DFT code, 3 runs (252 atoms): 312 to 679 s each on 16 vCPUs (AMD EPYC, Intel Xeon).", "screened hybrid single point in our DFT code (252 atoms): 31 s on one H200.", "screened hybrid single point with a search for a lower electronic state in our DFT code, 3 runs (252 atoms): 45 to 220 s each on one H200.", "rev-vdW-DF2 single point in our DFT code (252 atoms): 52 s on 16 vCPUs (AMD EPYC).", "rev-vdW-DF2 relaxation with a search for a lower electronic state in our DFT code, 3 runs (252 atoms): 127 to 845 s each on 16 vCPUs (AMD EPYC, Intel Xeon).", "r²SCAN+rVV10 spin–orbit single point in our DFT code (252 atoms): 25 s on one H200.", "r²SCAN+rVV10 spin–orbit single point with a search for a lower electronic state in our DFT code, 3 runs (252 atoms): 23 to 70 s each on one H200."]}